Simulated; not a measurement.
{"step": "CO* → C* + O*", "covered_by": "CO*, 6 in the cell, or 6.2 a nm²", "face": "CsCl-type RuSi(110)", "about": "Part of a network of reactions for the thermal atomic layer deposition of RuSi on itself. The slab was cut from the crystal at rev-vdW-DF2's lattice (a = 2.931 Å), and is 6.3 Å thick, with its lowest 50% of atoms held and Ru and Si outermost. In rev-vdW-DF2 it had the lowest surface energy of 8 endings of 5 low-index faces that aren't polar, each in its smallest cell, at chemical potentials midway between those of the film's equilibria with its two neighbouring solids. In rev-vdW-DF2's tests of this slab with Cl, CO and an adatom, a finer k-mesh than the energies' moved an energy of adsorption by up to 0.03 eV (1.5%), a wider cell (where the site was the same) by 0.02 eV (1.1%), and more held layers by 0.04 eV (2.2%), where the percentages are of those energies' mean size. The film is taken to be this form of the crystal, though it may grow in another, or be amorphous.", "method": "Plane-wave PAW DFT in our DFT code. rev-vdW-DF2 made the structures and vibrations, from starts that learned potentials proposed, and r²SCAN+rVV10, optB88-vdW and RPBE are single points on those structures. optB88-vdW is close kin to rev-vdW-DF2, so their agreement shows little. RPBE has no dispersion, so it binds large fragments too weakly, to the slab and to each other. A star marks what is adsorbed. Energies are electronic, with no zero-point energy unless they say so. PET-MAD ran with D3 dispersion. The slab is Ru32Si32, with its lowest 32 atoms held, in a cell of 0.97 nm² by 22.5 Å, with a dipole correction. Its k-mesh is 2×2 shifted for structures and 3×3 for energies, which are extrapolated from a Gaussian smearing of 0.2 eV. Each energy had a search for lower electronic states. rev-vdW-DF2's also tested for a magnet, and the other methods have spin only where it found one. In a bond or a structure the slab's atoms are marked (s) and the layer's (l), and z is from the slab's highest atom under the layer alone. Atoms count as bonded within 1.22 times the sum of their covalent radii plus 0.1 Å, and hollows of different stacking aren't told apart. Wavenumbers are with the slab held still, so by the reduced mass the stretch of a bond to one of its atoms is too low, by up to about half where that atom is much the lighter. The layer is held still too, so the stretch of a heavy atom's bond to one of its light atoms can be several times too low. The layer's copies are spectators, and whatever the equation names is added to them. Every structure has that same count, which stay whole on the slab but are arranged anew, and its energy is taken against the layer alone, as its own search arranged it, which needn't be the lowest way. What is added can squeeze the spectators into the rest of a small cell, which can cost more than on a wide face at this coverage. Only a metal atom that is added, bare or in a complex, may bond to spectators, and not if one of its ligands is their like. Any other bond to one counts as another species, and so as another step. Whether such a layer would form, or last at a process's temperature, isn't tested here. Each reactant and product is at its lowest found, in a cell of its own with the whole layer.", "the_layer_alone_in_rev-vdW-DF2": {"copies_by_their_bonds": {"C to 1 Ru": 6}}, "search": "The learned potential PET-MAD began 18 scans and 40 guesses with the bonds half made, tried tops in 112 further arrangements of the spectators, and refined the lowest. DFT tried 1 of its lowest paths, and a lower one may exist. Moves between sites, of the spectators too, are taken to be faster than the step.", "known_errors": ["Against 15 barriers of small molecules on Ru, Rh, Ir and NiAl, derived from measurements (three are those of functionals that match molecular beams, one of them RPBE), the mean absolute error was 0.41 eV (46% of the mean size) in rev-vdW-DF2, 0.50 (55%) in r²SCAN+rVV10, 0.35 (39%) in optB88-vdW and 0.16 (18%) in RPBE. On average rev-vdW-DF2 put the 7 from the gas 0.56 eV (77%) too low, the 5 splittings on the surface 0.29 eV (31%) too low and the 3 recombinations 0.28 eV (22%) too high. In rev-vdW-DF2, 29 differences between them of over 0.2 eV (0.87 on average) were 58% off, and 86% had the right sign. So rev-vdW-DF2 missed our pass mark (0.2 eV and 25%, with differences under 50% off and 85% right in sign). RPBE met it. Trends between faces are barely tested. No measured case had a halogen, a precursor or a large ligand, or was on Mo or a silicide.", "That check is of clean faces. Among spectators only two values were checked, water's binding among O on Ru and CO's barrier to burning among O on Rh (with 0.44 of a layer, against the measured 0.5), and the mean absolute error was 0.18 eV (20% of the mean size) in rev-vdW-DF2, 0.33 (37%) in r²SCAN+rVV10, 0.18 (21%) in optB88-vdW and 0.27 (30%) in RPBE. These are too few for a pass.", "A lower arrangement may exist. A fragment that is no step's reactant has seldom had such a start.", "Of 161 random states and tops on covered faces, a search twice as long from another seed found one lower by over 0.1 eV for 29 (18%), by 1.12 eV at most, and only a higher one for 25. It found one for 1 of the 2 that had none.", "In 14 random cases with no spin in the narrower cells, VASP's r²SCAN+rVV10 gave the saddles' heights over their two ends within 0.008 eV of this program's on average (1.0% of their mean size), and 0.04 eV at worst."], "outcome": "The top is a saddle that was converged on DFT's forces, with a negative curvature along its mode. DFT relaxations from its two sides gave the structures before and after it. Those could stop at 0.05 eV/Å, so either may be a shelf and no true minimum.", "top_above_the_reactants_eV": {"covered": {"rev-vdW-DF2": 2.35, "r²SCAN+rVV10": 2.31, "optB88-vdW": 2.25, "RPBE": 2.56, "range": "0.31 eV, 13% of their mean size (0.10 eV without RPBE)"}, "clean": {"rev-vdW-DF2": 2.82, "r²SCAN+rVV10": 2.87, "optB88-vdW": 2.78, "RPBE": 3.33}}, "top_above_the_free_molecule_eV": {"covered": {"rev-vdW-DF2": 0.97, "r²SCAN+rVV10": 0.76, "optB88-vdW": 0.92, "RPBE": 1.81, "range": "1.05 eV, 94% of their mean size (0.21 eV without RPBE)", "signs": "agree"}, "clean": {"rev-vdW-DF2": 1.05, "r²SCAN+rVV10": 0.99, "optB88-vdW": 1.06, "RPBE": 1.93}}, "top_above_the_products_eV": {"covered": {"rev-vdW-DF2": 1.9, "r²SCAN+rVV10": 2.16, "optB88-vdW": 1.8, "RPBE": 1.78, "range": "0.38 eV, 20% of their mean size (0.36 eV without RPBE)"}, "clean": {"rev-vdW-DF2": 1.85, "r²SCAN+rVV10": 2.07, "optB88-vdW": 1.83, "RPBE": 1.66}}, "reaction_energy_eV": {"covered": {"rev-vdW-DF2": 0.44, "r²SCAN+rVV10": 0.15, "optB88-vdW": 0.45, "RPBE": 0.78, "range": "0.63 eV, 138% of their mean size (0.30 eV without RPBE)", "signs": "agree"}, "clean": {"rev-vdW-DF2": 0.97, "r²SCAN+rVV10": 0.8, "optB88-vdW": 0.95, "RPBE": 1.68}}, "rise_of_the_top_from_the_clean_face_eV": {"rev-vdW-DF2": -0.09, "r²SCAN+rVV10": -0.23, "optB88-vdW": -0.14, "RPBE": -0.13, "range": "0.14 eV, 95% of their mean size (0.14 eV without RPBE)", "signs": "agree"}, "rates": {"about": "By transition-state theory, at kT/h over the highest in free energy of the top and the two sides, with no tunnelling, diffusion or count of equivalent paths. Where two fragments meet, a constant is per site, and is to be multiplied by both coverages. The adsorbate's atoms vibrate harmonically on a rigid slab, with imaginary modes and those under 50 cm⁻¹ raised to that, which understates the entropy of what is loosely bound. They leave out the layer's own vibrations and the entropy of its arrangements.", "°C": [200, 300, 400], "forward": {"rev-vdW-DF2_zero_point_change_to_the_top_eV": -0.06, "rev-vdW-DF2_prefactor_over_the_top_at_300_°C_per_s": "1.4e+12", "log10_rate_constant_per_s": {"rev-vdW-DF2": [-12.2, -7.9, -4.9], "r²SCAN+rVV10": [-11.8, -7.6, -4.6], "optB88-vdW": [-11.1, -7.1, -4.2], "RPBE": [-14.5, -9.8, -6.5], "range": [3.4, 2.7, 2.3], "range_without_RPBE": [1.1, 0.8, 0.7]}}, "backward": {"rev-vdW-DF2_zero_point_change_to_the_top_eV": -0.02, "rev-vdW-DF2_prefactor_over_the_top_at_300_°C_per_s": "8.4e+12", "log10_rate_constant_per_s": {"rev-vdW-DF2": [-7.1, -3.6, -1.1], "r²SCAN+rVV10": [-9.9, -5.9, -3.0], "optB88-vdW": [-6.0, -2.6, -0.3], "RPBE": [-5.8, -2.5, -0.2], "range": [4.1, 3.4, 2.8], "range_without_RPBE": [3.9, 3.3, 2.7]}}, "from_the_gas": {"about": "Of an ideal gas that is trapped at every collision, and then either leaves or takes this step, on 15 sites a nm². It assumes a free way to where the path begins, which may be a ready hole in the layer, so the real chance may be orders of magnitude lower.", "collisions_per_site_and_s_at_10_Pa": [15000.0, 14000.0, 13000.0], "log10_chance_per_collision_if_the_way_in_is_free": {"rev-vdW-DF2": [-14.1, -12.3, -10.9], "r²SCAN+rVV10": [-12.0, -10.5, -9.4], "optB88-vdW": [-13.7, -11.9, -10.6], "RPBE": [-23.1, -19.7, -17.2], "range": [11.1, 9.2, 7.8], "range_without_RPBE": [2.1, 1.8, 1.5]}}}, "in_rev-vdW-DF2": {"apart": {"CO*": "C to 1 Ru", "C*": "C to 3 Ru and 2 Si", "O*": "O to 2 Si"}, "along_the_path": {"before": {"eV_against_the_top_on_the_structures_mesh": -0.48, "parting_C1–O2_Å": 1.41, "bonded": "C to 2 Ru and 2 Si; O to 1 Si"}, "top": {"eV_against_the_top_on_the_structures_mesh": 0.0, "parting_C1–O2_Å": 1.92, "bonded": "C to 2 Ru and 2 Si; O to 1 Si"}, "after": {"eV_against_the_top_on_the_structures_mesh": -0.83, "parting_C1–O2_Å": 2.93, "bonded": "C to 3 Ru and 2 Si; O to 1 Si"}}, "at_the_top": {"bonds_to_the_slab_Å": {"C1–Si(s)": [1.81, 1.83], "C1–Ru(s)": [2.18, 2.18], "O2–Si(s)": [1.64]}, "bader_charge_e": -2.66, "bader_charges_e": {"C1": -1.54, "O2": -1.11}, "work_function_eV": {"the_layer_alone": 5.67, "with_it": 5.95}, "wavenumbers_cm-1": "362i 168 177 436 711 875", "to_the_nearest_spectators_Å": ["O2–C(l) 3.12", "O2–C(l) 3.12", "C1–C(l) 3.83"], "structure_Å": "C1 0.00 0.00 0.29; O2 0.47 0.67 2.03; Si(s) 1.03 1.46 0.70; Si(s) -1.04 -1.46 0.05; Ru(s) -1.73 1.20 -0.28; Ru(s) 1.71 -1.23 -0.28; C(l) -0.42 3.65 1.84; C(l) 3.58 0.82 1.84; C(l) 0.25 -3.49 1.86"}}, "notes_on_the_results": {"doubts": ["The top, with the layer, moves an atom of the slab by about 0.94 Å, so it doesn't simply lie on the face as that was cut."]}, "run_times": ["a search for a fragment's layers with the learned potential PET-MAD (92 atoms): 1,372 s on 16 vCPUs (AMD EPYC).", "anneals by molecular dynamics, and relaxations with a learned potential, and not DFT (76 atoms): 104 s on one shared H100.", "relaxations with a learned potential, and not DFT (76 atoms): 1 s on one shared H100.", "rev-vdW-DF2 relaxation of a slab in our DFT code, 5 runs (76 atoms): 76 to 239 s each on 16 vCPUs (AMD EPYC, Intel Xeon).", "rev-vdW-DF2 single point on a slab in our DFT code, with a search for lower electronic states, 3 runs (76 to 78 atoms): 23 to 263 s each on 16 vCPUs (AMD EPYC, Intel Xeon).", "a search for a fragment's poses with the learned potential PET-MAD (66 atoms): 169 s on 16 vCPUs (AMD EPYC).", "a search for a step's saddles with the learned potential PET-MAD, 2 runs (66 to 78 atoms): 989 to 1,176 s each on 16 vCPUs (AMD EPYC).", "a search for a fragment's poses among spectators with the learned potential PET-MAD (78 atoms): 230 s on 16 vCPUs (Intel Xeon).", "rev-vdW-DF2 search for a saddle and its ends in our DFT code, with the learned potential PET-MAD choosing the steps (78 atoms): 168 s on 16 vCPUs (AMD EPYC).", "r²SCAN+rVV10 single point on a slab in our DFT code, with a search for lower electronic states, 2 runs (76 to 78 atoms): 113 to 147 s each on 16 vCPUs (AMD EPYC, Intel Xeon).", "optB88-vdW single point on a slab in our DFT code, with a search for lower electronic states, 2 runs (76 to 78 atoms): 42 to 73 s each on 16 vCPUs (AMD EPYC, Intel Xeon).", "RPBE single point on a slab in our DFT code, with a search for lower electronic states, 2 runs (76 to 78 atoms): 24 to 30 s each on 16 vCPUs (AMD EPYC).", "rev-vdW-DF2 force constants of an adsorbate by finite differences in our DFT code (78 atoms): 176 s on 16 vCPUs (Intel Xeon)."]}